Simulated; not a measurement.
{"series": "The Ge–Li system: Hall coefficients", "what_changes": "the structure, and the share of Li where the formulas differ", "about": "These values are gathered from the members' own records, and the series may have further members that aren't given here. A pair of members is compared in the methods that have both. The methods disagree on it if two put it in opposite orders, each by more than any stated margin, and it's otherwise too close to tell if one is within that margin. Signs are counted likewise. A percentage is null where the mean size is within the margin. Agreement between methods doesn't show that they're right.", "quantities": [{"quantity": "the mean weak-field Hall coefficient at 295 K, for equal mean free paths, in 1e-10 m³/C", "methods_and_checks": ["Plane-wave PAW DFT, on perfect crystals at zero pressure, some of which may really be disordered, or stable only at another pressure or temperature. The main method is r²SCAN. Every method takes the main one's 0 K lattice. The transport is semiclassical, and the scattering isn't calculated: all states are assumed to have equal paths. The mean is a third of the Hall tensor's trace, and is negative for electrons. Our Hall coefficients missed their lab check, which was fixed beforehand for equal paths. In 15 nonmagnetic compounds at room temperature, two of them silicides and none an aluminide, the main method's differed from the measured ones by a median 59%, with one sign wrong, and 5 of 14 elements' signs were wrong too. For equal times the compounds' differed by 57%, with no sign wrong. With the phonons' own scattering they differed by 39%, with no sign wrong, in the 14 that gave a value. Most of the measurements are of films or were read off figures, and three doubtful ones were left out. Other studies of three of our worst misses, which we looked for only afterwards, differ from those used by up to tenfold and lie nearer to ours, so these figures may overstate our errors up to twofold."], "members": [{"member": "LiGe (I4_1/a)", "note": "In r²SCAN, LAK, HSE06 and r²SCAN with spin–orbit coupling its Fermi surface is small, so a slight shift of its bands or slight doping could change these values greatly. For a field along at least one axis, the Hall coefficient's sign depends on the scattering. In r²SCAN its bands' parts of the mean Hall coefficient for equal paths nearly cancel, so unequal scattering could change even its sign.", "r²SCAN": -48.7, "PBEsol": -7.08, "LAK": -148.0, "HSE06": -94.0, "r²SCAN with spin–orbit coupling": -48.3}, {"member": "LiGe (I4_1/amd)", "note": "In HSE06 the program warned of a possible lower state, with a gap or unpaired spins, though true metals can get that warning too. None was searched for.", "r²SCAN": 4.21, "PBEsol": 4.41, "LAK": 3.9, "HSE06": 5.13, "r²SCAN with spin–orbit coupling": 4.06}, {"member": "Li7Ge2 (Cmmm)", "note": "In r²SCAN its ρλ differs 5.8-fold between directions, so a polycrystal's Hall coefficient can lie far from this mean.", "r²SCAN": -2.8, "PBEsol": -4.6, "LAK": -1.81, "HSE06": -3.1, "r²SCAN with spin–orbit coupling": -2.75}], "agreement": {"margin": 0.05, "all methods": {"on_each_member's_sign": {"agree": 3, "disagree": 0}, "on_each_pair's_order": {"agree": 3, "disagree": 0}}, "PBEsol against r²SCAN": {"on_each_member's_sign": {"agree": 3, "disagree": 0}, "on_each_pair's_order": {"agree": 3, "disagree": 0}, "mean_difference": 13.3, "mean_absolute_difference_as_percent_of_the_mean_size": 78.3, "mean_absolute_difference_in_changes_between_members_as_percent_of_their_mean_size": 82.1}, "LAK against r²SCAN": {"on_each_member's_sign": {"agree": 3, "disagree": 0}, "on_each_pair's_order": {"agree": 3, "disagree": 0}, "mean_difference": -32.9, "mean_absolute_difference_as_percent_of_the_mean_size": 180.6, "mean_absolute_difference_in_changes_between_members_as_percent_of_their_mean_size": 189.5}, "HSE06 against r²SCAN": {"on_each_member's_sign": {"agree": 3, "disagree": 0}, "on_each_pair's_order": {"agree": 3, "disagree": 0}, "mean_difference": -14.9, "mean_absolute_difference_as_percent_of_the_mean_size": 83.5, "mean_absolute_difference_in_changes_between_members_as_percent_of_their_mean_size": 87.4}, "r²SCAN with spin–orbit coupling against r²SCAN": {"on_each_member's_sign": {"agree": 3, "disagree": 0}, "on_each_pair's_order": {"agree": 3, "disagree": 0}, "mean_difference": 0.1, "mean_absolute_difference_as_percent_of_the_mean_size": 1.1, "mean_absolute_difference_in_changes_between_members_as_percent_of_their_mean_size": 1.0}}}, {"quantity": "the mean weak-field Hall coefficient at 295 K, for equal relaxation times, in 1e-10 m³/C", "methods_and_checks": ["Plane-wave PAW DFT, on perfect crystals at zero pressure, some of which may really be disordered, or stable only at another pressure or temperature. The main method is r²SCAN. Every method takes the main one's 0 K lattice. The transport is semiclassical, and the scattering isn't calculated: all states are assumed to have equal times. The mean is a third of the Hall tensor's trace, and is negative for electrons. Our Hall coefficients missed their lab check, which was fixed beforehand for equal paths. In 15 nonmagnetic compounds at room temperature, two of them silicides and none an aluminide, the main method's differed from the measured ones by a median 59%, with one sign wrong, and 5 of 14 elements' signs were wrong too. For equal times the compounds' differed by 57%, with no sign wrong. With the phonons' own scattering they differed by 39%, with no sign wrong, in the 14 that gave a value. Most of the measurements are of films or were read off figures, and three doubtful ones were left out. Other studies of three of our worst misses, which we looked for only afterwards, differ from those used by up to tenfold and lie nearer to ours, so these figures may overstate our errors up to twofold."], "members": [{"member": "LiGe (I4_1/a)", "note": "In r²SCAN, LAK, HSE06 and r²SCAN with spin–orbit coupling its Fermi surface is small, so a slight shift of its bands or slight doping could change these values greatly. For a field along at least one axis, the Hall coefficient's sign depends on the scattering. In r²SCAN its bands' parts of the mean Hall coefficient for equal paths nearly cancel, so unequal scattering could change even its sign.", "r²SCAN": -29.4, "PBEsol": 6.63, "LAK": -81.9, "HSE06": -80.5, "r²SCAN with spin–orbit coupling": -28.9}, {"member": "LiGe (I4_1/amd)", "note": "In HSE06 the program warned of a possible lower state, with a gap or unpaired spins, though true metals can get that warning too. None was searched for.", "r²SCAN": 5.91, "PBEsol": 6.27, "LAK": 5.79, "HSE06": 6.2, "r²SCAN with spin–orbit coupling": 5.61}, {"member": "Li7Ge2 (Cmmm)", "note": "In r²SCAN its ρλ differs 5.8-fold between directions, so a polycrystal's Hall coefficient can lie far from this mean.", "r²SCAN": -2.23, "PBEsol": -3.23, "LAK": -1.75, "HSE06": -2.99, "r²SCAN with spin–orbit coupling": -2.24}], "agreement": {"margin": 0.05, "all methods": {"on_each_member's_sign": {"agree": 2, "disagree": 1}, "on_each_pair's_order": {"agree": 1, "disagree": 2}}, "PBEsol against r²SCAN": {"on_each_member's_sign": {"agree": 2, "disagree": 1}, "on_each_pair's_order": {"agree": 1, "disagree": 2}, "mean_difference": 11.8, "mean_absolute_difference_as_percent_of_the_mean_size": 99.6, "mean_absolute_difference_in_changes_between_members_as_percent_of_their_mean_size": 104.9}, "LAK against r²SCAN": {"on_each_member's_sign": {"agree": 3, "disagree": 0}, "on_each_pair's_order": {"agree": 3, "disagree": 0}, "mean_difference": -17.4, "mean_absolute_difference_as_percent_of_the_mean_size": 141.4, "mean_absolute_difference_in_changes_between_members_as_percent_of_their_mean_size": 150.0}, "HSE06 against r²SCAN": {"on_each_member's_sign": {"agree": 3, "disagree": 0}, "on_each_pair's_order": {"agree": 3, "disagree": 0}, "mean_difference": -17.2, "mean_absolute_difference_as_percent_of_the_mean_size": 138.9, "mean_absolute_difference_in_changes_between_members_as_percent_of_their_mean_size": 145.5}, "r²SCAN with spin–orbit coupling against r²SCAN": {"on_each_member's_sign": {"agree": 3, "disagree": 0}, "on_each_pair's_order": {"agree": 3, "disagree": 0}, "mean_difference": 0.0633, "mean_absolute_difference_as_percent_of_the_mean_size": 2.2, "mean_absolute_difference_in_changes_between_members_as_percent_of_their_mean_size": 2.3}}}, {"quantity": "the transverse magnetoresistance at 295 K, in 10 T and for a path of 10 nm, in %", "methods_and_checks": ["Plane-wave PAW DFT, on perfect crystals at zero pressure, some of which may really be disordered, or stable only at another pressure or temperature. The main method is r²SCAN. Every method takes the main one's 0 K lattice. The transport is semiclassical, and the scattering isn't calculated: all states are assumed to have equal paths. It's a mean over three axes at right angles, and has no lab check."], "members": [{"member": "LiGe (I4_1/a)", "note": "In r²SCAN, LAK, HSE06 and r²SCAN with spin–orbit coupling its Fermi surface is small, so a slight shift of its bands or slight doping could change these values greatly.", "r²SCAN": 3.4, "PBEsol": 3.3, "LAK": 4.6, "HSE06": 4.2, "r²SCAN with spin–orbit coupling": 3.3}, {"member": "LiGe (I4_1/amd)", "note": "In HSE06 the program warned of a possible lower state, with a gap or unpaired spins, though true metals can get that warning too. None was searched for.", "r²SCAN": 3.4, "PBEsol": 3.4, "LAK": 3.4, "HSE06": 3.4, "r²SCAN with spin–orbit coupling": 3.1}, {"member": "Li7Ge2 (Cmmm)", "r²SCAN": 0.97, "PBEsol": 1.2, "LAK": 0.93, "HSE06": 0.98, "r²SCAN with spin–orbit coupling": 0.96}], "agreement": {"margin": 0.01, "all methods": {"on_each_member's_sign": {"agree": 3, "disagree": 0}, "on_each_pair's_order": {"agree": 2, "disagree": 1}}, "PBEsol against r²SCAN": {"on_each_member's_sign": {"agree": 3, "disagree": 0}, "on_each_pair's_order": {"agree": 2, "disagree": 0, "too_close_to_tell": 1}, "mean_difference": 0.0433, "mean_absolute_difference_as_percent_of_the_mean_size": 4.2, "mean_absolute_difference_in_changes_between_members_as_percent_of_their_mean_size": 13.6}, "LAK against r²SCAN": {"on_each_member's_sign": {"agree": 3, "disagree": 0}, "on_each_pair's_order": {"agree": 2, "disagree": 0, "too_close_to_tell": 1}, "mean_difference": 0.387, "mean_absolute_difference_as_percent_of_the_mean_size": 16.0, "mean_absolute_difference_in_changes_between_members_as_percent_of_their_mean_size": 51.0}, "HSE06 against r²SCAN": {"on_each_member's_sign": {"agree": 3, "disagree": 0}, "on_each_pair's_order": {"agree": 2, "disagree": 0, "too_close_to_tell": 1}, "mean_difference": 0.27, "mean_absolute_difference_as_percent_of_the_mean_size": 10.4, "mean_absolute_difference_in_changes_between_members_as_percent_of_their_mean_size": 32.9}, "r²SCAN with spin–orbit coupling against r²SCAN": {"on_each_member's_sign": {"agree": 3, "disagree": 0}, "on_each_pair's_order": {"agree": 2, "disagree": 0, "too_close_to_tell": 1}, "mean_difference": -0.137, "mean_absolute_difference_as_percent_of_the_mean_size": 5.3, "mean_absolute_difference_in_changes_between_members_as_percent_of_their_mean_size": 11.9}}}]}